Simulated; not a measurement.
{"formula": "ZnWO4", "space_group": "P2/c", "property": "relaxed structure and ground state", "method": {"name": "r²SCAN", "program": "VASP 6.6.1", "in_general": "The crystal is relaxed with density functional theory in VASP, a plane-wave PAW code, using r²SCAN, a meta-GGA functional, with spin. DFT starts from a learned potential's guess (PET-MAD or PET-OMat) where that lies near the starting structure, and from the starting structure too where the guess goes far. A few collinear magnetic orders are tried wherever a moment survives, and the relaxation keeps the starting symmetry unless such an order lowers it. All this is at 0 K, for perfectly ordered crystals, without zero-point energy, spin–orbit coupling, a Hubbard U or long-range dispersion forces. VASP gives the energies, forces and stresses, and our own optimiser moves the atoms and the cell, with the stress corrected for the finite cutoff."}, "values": {"volume_Å3_per_atom": 10.97, "density_g_per_cm3": 7.9, "formation_energy_eV_per_atom": -2.143, "cohesive_energy_eV_per_atom": 5.59, "band_gap_eV": 3.29, "least_direct_gap_eV": 3.33, "magnetic_order": "none"}, "structure": {"cell": {"a": 4.678, "b": 5.723, "c": 4.919, "beta": 90.57}, "sites": [["Zn", "2e", 0, 0.1784, 0.25], ["W", "2f", 0.5, 0.6822, 0.25], ["O", "4g", 0.2435, 0.1241, 0.5974], ["O", "4g", 0.2835, 0.3941, 0.0639]], "relaxed_in": "r²SCAN", "starting_structure": "a measured one from the Crystallography Open Database", "before_relaxation": {"space_group": "P2/c", "cell": {"a": 4.699, "b": 5.729, "c": 4.937, "beta": 90.61}, "sites": [["Zn", "2e", 0, 0.184, 0.25], ["W", "2f", 0.5, 0.6826, 0.25], ["O", "4g", 0.2435, 0.1223, 0.6004], ["O", "4g", 0.2831, 0.3949, 0.0637]]}}, "measured": ["Measured at 293 K: a = 4.699 Å, b = 5.729 Å, c = 4.937 Å and β = 90.61° (Acta Chemica Scandinavica, 1999; COD 1520641). The relaxed volume is 0.9% smaller. In the measured cell, the relaxed fractional coordinates put every atom within 0.04 Å of its measured place."], "notes_on_the_results": {"notes": ["Relaxed ZnWO₄: space group P2/c, 12 atoms in the primitive cell, 10.97 Å³ per atom, 7.90 g/cm³", "Neighbours: Zn has 6 O (2 at 2.04, 2 at 2.07 and 2 at 2.21 Å) [ZnO₆ octahedron, angles 77 to 105°]. W has 6 O (2 at 1.79, 2 at 1.91 and 2 at 2.14 Å) [WO₆ octahedron, uneven bonds, angles 74 to 104°]. O1 has 1 W at 1.79 Å and 2 Zn at 2.07 and 2.21 Å. O2 has 2 W at 1.91 and 2.14 Å and 1 Zn at 2.04 Å. The shortest Zn–Zn distance is 3.20 Å, W–W 3.22 Å and Zn–W 3.47 Å.", "Formation energy: −2.143 eV per atom, from hcp Zn (space group P6_3/mmc), bcc W (space group Im-3m) and O₂ molecules.", "Cohesive energy: 5.59 eV per atom, from free atoms. The elements' own are Zn 1.46, W 7.98, O 2.81. These all leave out spin–orbit coupling, which usually lowers a free atom's energy more than a bound one's, and so would probably lower the crystal's cohesive energy by up to about 0.06 eV per atom.", "Magnetism: no moments survive from a start with parallel spins.", "Band gap (r²SCAN): 3.29 eV, indirect, from a point near k = (0.01, 0.18, 0.28) to the zone-boundary point k = (0, 0.5, 0). The least direct gap is 3.33 eV, at the zone-boundary point k = (0, 0.5, 0). Here k is in the reciprocal axes of the conventional cell."]}, "run_times": {"this_calculation": ["VASP, r²SCAN single point, 2 runs (12 atoms): 2.5 min (144 k-points) and 2.9 min (36 k-points, spin-polarised, light settings) on 4 vCPUs (AMD EPYC).", "The learned potential PET-OMat, finite-difference Hessian to precondition DFT's relaxation (12 atoms): 12 s on 4 vCPUs (AMD EPYC).", "VASP, r²SCAN relaxation (12 atoms, 36 k-points, 3 steps): 2.7 min on 16 vCPUs (AMD EPYC).", "VASP, r²SCAN single point with band energies (12 atoms, 72 k-points, bands at 204 k-points): 4.0 min on 16 vCPUs (Intel Xeon).", "Together these used 2.1 vCPU-hours."]}}